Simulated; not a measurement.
{"film": "amorphous In–Ga–Zn oxide (In:Ga:Zn = 3:1:1)", "defect": "one added H", "method": "Plane-wave PAW DFT in VASP 6.6.1, with the potentials In_d, Ga_d_GW, Zn, O and H, at 450 eV, in a periodic amorphous cell of about 72 metal atoms, made self-consistent at the one k-point (¼, ¼, ¼). Each run begins with a rough one in PBEsol, which in a charged cell gives a BRMIX warning, as it starts from neutral atoms. Every run is a single point at a structure that r²SCAN relaxed in our DFT code, in a cell that a learned potential had quenched. A defect's structure is a minimum from a search about one site. It needn't be the lowest there, nor its charge the stable one. The cell has one defect for about 100 O, and a uniform background cancels any charge. Its O are matched to the perfect film's by the least movement, which also names any vacant site, and a distance from the defect is from the nearest of that site and its H. r²SCAN and LAK are meta-GGAs, and HSE06 is a screened hybrid. A shift is a core electron's binding energy, as XPS sees it, less its element's mean in the perfect cell. An initial-state shift has no hole, and is that of the depth of r²SCAN's 1s level, for the metals too. A shift with the hole comes from the cost in total energy of taking an electron from one atom's O 1s, In 3d, Ga 2p or Zn 2p shell and out of the cell, while the valence electrons relax, without spin, and the atoms and the other core electrons are held. That cost less the 1s level's depth is set against its mean over eight O, or two atoms of that metal, drawn at random from the perfect cell, and the difference is added to the initial-state shift. A defect's cell is aligned with the perfect one on the levels of the half of the atoms that lie furthest from the defect. The atoms described are any hydroxyl's O, the nearest metal to any H on metal and, where electrons are trapped, the nearby metal or pair of metals whose spheres gain most s electrons in r²SCAN. Beside an H, those must also match the metals that hold the electrons in our DFT code. If that leaves no O or no metal, the most changed one is added, which is that within 4 Å whose 1s level the defect moves most, up or down. In, Ga and Zn count as bonded to O within 2.65, 2.35 and 2.5 Å, and to H within 2.45, 2.2 and 2.25, and H to O within 1.3.", "film's_making": "The film is modelled by 8 cubic, periodic and stoichiometric cells of 168 atoms, with no surface and no hydrogen of their own. A learned potential cooled each from a melt, at 10 K/ps from 1,900 to 700 K, at no pressure. r²SCAN relaxed the cells to zero pressure, though a cube keeps a shear stress of about 1 GPa, and aged them: it put a vacancy (neutral, and +2) or a proton at each O, or a hydride beside each metal atom, relaxed, undid that and relaxed again, and kept any form that was over 0.04 eV lower with no O–O or metal–metal bond. A wider search can still find lower ones. A sputtered or ALD film isn't made so, and its structure may differ.", "known_errors": "An initial-state shift can have the wrong sign beside a defect: in our first 450 or so defects, r²SCAN's hole added 0.4 to 1.0 eV at a hydroxyl, and took 0.3 to 1.0 eV from a metal with trapped electrons, 0.2 ± 0.1 from a hydride's metal and 0.1 ± 0.2 from an O beside a vacancy. Beside a charged defect that was alone, with no free carriers, the shifts would be roughly 0.2 eV higher for each positive charge and lower for each negative one, which can be 100% of them, and that isn't added. The few drawn atoms leave the zero of the shifts with a hole unsure by about 0.04 eV, or 8% of a shift of 0.5 eV. In five defects' cells, a cutoff of 600 eV or four k-points moved r²SCAN's shifts by at most 0.01 eV, or 2% of their mean size. Between gases, such shifts were within about 5% of those of PySCF with all electrons, though each metal had only two or three gases. No larger cell was tried, and no second code has repeated a film.", "lab_check": "Against hydroxyls' measured O 1s shifts in eight crystalline hydroxides and oxyhydroxides, r²SCAN's were 14% (0.16 eV) off on average, mostly too small, which passes our bar of 25%. LAK's and HSE06's were 12% off. In amorphous InGaZnO₄, ZnGa₂O₄ and ZnAl₂O₄, seven separations of O 1s from a metal's line, less the same in that metal's own oxide, were 92% (0.23 eV) off in r²SCAN, which misses that bar, though the sources themselves scatter by 0.1 to 0.3 eV. The shifts of metal–metal bonds in GaSe and InSe had the right sign and were 33% too small, but are too few for a test. No shift at a vacancy or a hydride was checked.", "series": "XPS shifts: added H atoms in amorphous In–Ga–Zn oxide (In:Ga:Zn = 3:1:1)", "cell": {"name": "cell 3, site 71", "atoms_with_no_defect": "In42 Ga14 Zn14 O98", "side_Å": 13.0, "film's_density_g/cm³": 6.27}, "charge": "+1", "hydrogen_is": "a hydroxyl", "atoms_within_4_Å_of_the_defect_or_described_below,_by_their_numbers_in_this_cell,_xyz_in_Å": "H 168: 0.00 0.00 0.00; O 144: -0.61 0.19 -0.75; O 138: 1.08 -0.35 1.31; Zn 60: 0.06 -0.81 -2.31; In 23: -0.07 2.27 -1.22; Ga 44: -1.94 -1.64 0.83; O 70: -1.75 -0.27 2.02; O 89: -0.91 -2.60 -0.38; O 97: 1.90 2.14 -0.34; In 8: 2.48 -1.69 0.67; In 40: 0.04 -0.33 3.09; In 38: 2.40 1.36 1.48; O 84: -0.94 2.94 0.56; O 71: 0.93 1.03 -2.84; In 36: -2.30 1.76 1.69; O 165: 3.07 -0.68 -1.25; O 158: -3.37 -1.49 -0.31; O 102: 1.06 1.68 3.20; O 82: -1.83 -1.11 -3.12; In 30: 2.93 1.38 -2.00; O 166: 1.29 -2.08 -3.07; O 128: -2.34 2.46 -2.02", "atoms": [{"line": "O 1s of atom 144", "is": "a hydroxyl's O", "neighbours_(and_how_many_O_each_metal_has)": "Zn at 1.97 Å (4 O), In at 2.20 Å (6 O); H at 0.988 Å", "from_the_defect_Å": 0.99, "in_the_perfect_film": "Ga at 1.87 Å (4 O), Zn at 1.99 Å (4 O), In at 2.14 Å (6 O), In at 2.54 Å (6 O)", "moved_from_there_Å": 0.56, "initial-state_shift_in_r²SCAN_eV": -0.04, "of_which_the_change_from_the_perfect_film_eV": 0.18, "shift_with_the_hole_eV": {"r²SCAN": 0.62, "LAK": 0.75, "HSE06": 0.59}}, {"line": "Ga 2p of atom 44", "is": "the most changed metal within 4 Å", "neighbours": "O at 1.82, 1.83, 1.86 and 1.94 Å; nearest metal In at 2.91 Å", "from_the_defect_Å": 2.67, "in_the_perfect_film": "O at 1.84, 1.87, 1.87 and 1.88 Å; nearest metal In at 2.95 Å", "moved_from_there_Å": 1.02, "initial-state_shift_in_r²SCAN_eV": 0.24, "of_which_the_change_from_the_perfect_film_eV": 0.32, "shift_with_the_hole_eV": {"r²SCAN": 0.27, "LAK": 0.27, "HSE06": 0.29}}], "other_atoms_within_4_Å": {"columns": "the atom (and its neighbours), its distance from the defect in Å, its initial-state shift in r²SCAN, and the change in that from the perfect film, in eV", "rows": ["O 138 (In3) 1.73 0.04 0.14", "Zn 60 (4 O) 2.45 0.08 0.03", "In 23 (6 O) 2.58 -0.31 0.01", "O 70 (In2Ga) 2.69 0.38 0.22", "O 89 (In2Ga) 2.78 0.02 0.06", "O 97 (In3) 2.88 -0.52 -0.03", "In 8 (6 O) 3.08 -0.03 0.06", "In 40 (5 O) 3.11 0.16 0.13", "In 38 (5 O) 3.13 -0.10 -0.01", "O 84 (In3) 3.14 -0.47 0.03", "O 71 (In2GaZn) 3.16 0.01 0.10", "In 36 (6 O) 3.35 -0.34 0.18", "O 165 (In4) 3.39 0.10 0.02", "O 158 (InGa2) 3.69 0.06 0.29", "O 102 (In3Ga) 3.77 0.01 0.00", "O 82 (In2GaZn) 3.78 0.55 0.33", "In 30 (6 O) 3.81 -0.33 0.02", "O 166 (In2Zn2) 3.92 0.02 0.03", "O 128 (In4) 3.95 0.15 0.31"]}, "initial-state_shifts_in_r²SCAN_of_the_cell's_97_O_other_than_a_hydroxyl's": {"mean_change_from_the_perfect_film_of_the_12_within_4_Å_eV": 0.12, "greatest_eV": {"here": 1.0, "at_the_same_sites_in_the_perfect_film": 0.94}, "number_over_+0.8_eV": {"here": 3, "at_the_same_sites_in_the_perfect_film": 3}}, "rough_addition_to_the_shifts_beside_the_defect_if_it_were_alone,_with_no_background_or_free_carriers,_as_a_point_charge_in_the_film's_calculated_static_permittivity_eV": 0.19, "mean_seconds_for_one_hole_on_16_vCPUs,_with_the_last_two_starting_from_r²SCAN's_orbitals": {"the start in PBEsol": 214, "r²SCAN": 352, "LAK": 573, "HSE06": 2381}, "run_times": ["r²SCAN ground state, with core levels and field gradients, in VASP, 2 runs (168 to 169 atoms): 419 to 531 s each on 16 vCPUs (AMD EPYC, Intel Xeon).", "single points with a core hole in r²SCAN, then LAK, then HSE06, in VASP, 2 runs (169 atoms): 3,123 to 3,918 s each on 16 vCPUs (AMD EPYC, Intel Xeon).", "LAK ground state, with core levels and field gradients, in VASP (169 atoms): 1,013 s on 16 vCPUs (AMD EPYC).", "HSE06 ground state, with core levels and field gradients, in VASP (169 atoms): 2,167 s on 16 vCPUs (Intel Xeon)."]}